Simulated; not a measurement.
{"formula": "Mg3WN4", "space_group": "Pmn2_1", "property": "point defect", "of": {"defect": "W on Mg's site", "site": ["Mg", "4b", 0.2477, 0.3312, 0.4994]}, "method": {"name": "r²SCAN supercell at one k-point, searched from several starting structures in PBEsol, relaxed in VASP, given its energies by single points in our DFT code, corrected for its size, and set against HSE06's band edges", "program": "VASP 6.6.1 for the supercells' structures, with our DFT code for their energies, our DFT code for the band edges and the permittivity, and pydefect 0.10.1 for the correction", "known_error": "This sort of defect wasn't checked systematically, but donors' levels deeper than 0.1 eV were 0.4 eV from measured ones on average, and anion vacancies' 0.6 eV; formation energies were 0.5 eV off for Schottky and Frenkel pairs, nearly all in halides, and a like calculation of neutral oxygen vacancies was 0.8 eV off. All those tests but the oxygen vacancies' had VASP's energies for the supercells, and not our DFT code's. The cells weren't relaxed again in our DFT code, which would usually change the energies only slightly. A capture's relaxation and emission peak are more sensitive to that."}, "notes": ["Where W has a partly filled d or f shell, its levels are less sure, since r²SCAN misplaces such a shell.", "The remaining notes are on the crystal's structure and ground state.", "The gap in r²SCAN is typically 20 to 30% too narrow, by our tests."], "caution": "Some of these results are doubtful; see the notes after them.", "values": {"host_band_gap_eV": 4.83, "stable_charges": [4, 3, 2, 1, 0, -1, -2], "transition_levels": [{"charges": "+4/+3", "above_valence_band_eV": 1.05, "below_conduction_band_eV": 3.78}, {"charges": "+3/+2", "above_valence_band_eV": 1.75, "below_conduction_band_eV": 3.08}, {"charges": "+2/+1", "above_valence_band_eV": 2.29, "below_conduction_band_eV": 2.54}, {"charges": "+1/0", "above_valence_band_eV": 3.31, "below_conduction_band_eV": 1.52}, {"charges": "0/-1", "above_valence_band_eV": 4.19, "below_conduction_band_eV": 0.64}, {"charges": "-1/-2", "above_valence_band_eV": 4.25, "below_conduction_band_eV": 0.58}], "formation_energy_with_fermi_level_at_valence_band_top_eV": {"+4": -3.52, "+3": -2.47, "+2": -0.72, "+1": 1.57, "0": 4.87, "-1": 9.06, "-2": 13.3, "-3": 18.48}, "formation_energy_with_fermi_level_in_mid_gap_eV": 3.98, "growth_for_these_energies": {"favours_the_defect": "most", "chemical_potentials_from_elements_at_0_K_eV": {"W": -0.3, "Mg": -0.31}, "in_equilibrium_with": ["solid MgWN₂ (structure by analogy)"]}, "opposite_growth": {"chemical_potentials_from_elements_at_0_K_eV": {"W": -1.94, "Mg": -0.85}, "in_equilibrium_with": ["N₂ gas at 1000 K and 1 bar", "solid Mg₃N₂ from the Materials Project"], "adds_to_formation_energy_eV": 1.09}, "unpaired_electrons": {"+4": 0, "+3": 1, "+2": 2, "+1": 1, "0": 0, "-1": 1, "-2": 0}, "capture_of_a_carrier": {"charge_before": 2, "captures": "electron", "zero_phonon_line_eV": 2.54, "relaxation_energy_eV": 0.72, "mean_phonon_energy_meV": 55, "huang_rhys_factor": 13.0, "classical_barrier_to_nonradiative_capture_eV": 1.15, "emission_peak_if_radiative_eV": 1.82, "emission_width_at_300_K_eV": 0.53}}, "structure": {"cell": {"a": 6.734, "b": 5.821, "c": 5.243}, "sites": [["Mg", "2a", 0, 0.1622, 0], ["Mg", "4b", 0.2477, 0.3312, 0.4994], ["W", "2a", 0, 0.8295, 0.4911], ["N", "2a", 0, 0.1361, 0.5978], ["N", "2a", 0, 0.8271, 0.1378], ["N", "4b", 0.2308, 0.6772, 0.5986]], "relaxed_in": "r²SCAN", "starting_structure": "a calculated one from the Open Quantum Materials Database"}, "ground_state": {"method": "r²SCAN", "program": "our DFT code", "energy_above_hull_meV_per_atom": 0, "magnetic_order": "none"}, "notes_on_the_results": {"notes": ["Charges from +4 to −4 were calculated, in a supercell of 64 atoms whose images lie 10.3 Å apart. There, at one mean-value k-point, away from Γ, VASP relaxed 40 defect structures with PBEsol, and then, with r²SCAN, the best at each charge that the defect held. A relaxation stops, often at its first step in the second functional, once it is predicted to gain under 4 meV more in the first or 8 meV in the second, and that gain is counted. One that runs out of steps may have up to 50 meV left. The size correction (after Kumagai and Oba) uses a static permittivity of 8.0 to 9.9 by axis. Of two sites it is on the one that is lowest at a charge of +4, by 0.12 eV in PBEsol. Its other charges were started only there, and on another site its levels may differ.", "Aligned by the mean electrostatic potential, HSE06's valence-band top lies 0.54 eV below r²SCAN's, and its conduction-band bottom 0.21 eV above r²SCAN's, whose gap is 4.07 eV with the supercell's settings. These values leave out spin–orbit coupling, which narrows the ground state's gap by 0.06 eV. Unless it is said below, a deep level stays put while those edges move, so its depth changes by that edge's shift.", "The formation energies and levels are from single points in our DFT code with r²SCAN, at the same k-point, on the structures that VASP relaxed: the perfect cell's and the defect's at charges of +4, +3, +2, +1, 0, −1, −2, −3 and −4. The elements' energies are our DFT code's too, as the chemical potentials are. The structures, the spins, the orbitals that decide which states count and the relaxation that follows a capture are VASP's. So are r²SCAN's own gap and band edges above, and the energy by which the perfect crystal traps a carrier, which therefore compares only roughly with the energies here.", "At a charge of +4, it has 4 N at 1.89 Å, where Mg had 4 N at 2.06 to 2.11 Å. At a charge of +3, with one unpaired electron and 74% of the atoms' spin on one W, it has 4 N at 1.93 to 1.96 Å, where Mg had 4 N at 2.06 to 2.11 Å. At a charge of +2, with two unpaired electrons and 75% of the atoms' spin on one W, it has 4 N at 1.97 to 2.12 Å, where Mg had 4 N at 2.06 to 2.11 Å, and lies 0.3 Å off the site. At a charge of +1, with one unpaired electron and 77% of the atoms' spin on one W, it has 5 N at 1.96 to 2.37 Å, where Mg had 4 N at 2.06 to 2.11 Å, and lies 0.6 Å off the site. At a charge of 0, it has 3 N at 1.95 to 2.05 Å, where Mg had 4 N at 2.06 to 2.11 Å (of which 1 N is now 2.43 Å away), and lies 0.6 Å off the site.", "At a charge of +2 the defect can capture an electron from the conduction-band bottom, which frees 2.54 eV. The atoms then move, by 3.2 amu^½ Å in mass-weighted distance, and give 0.72 eV to phonons, so the emission peaks at 1.82 eV. Of that relaxation, 0.23 eV is the correction for the cell's size, mostly for the ions' polarisation beyond it. The motion and its forces are only those within the cell. By the forces that set off that motion, the phonons' mean energy is 55 meV, and so the Huang–Rhys factor is 13. That makes the band 0.47 eV wide at half its height in the cold, and 0.53 eV at 300 K. The two states' parabolas cross 1.2 eV up, which is the classical barrier to capture without light. Any error in HSE06's gap passes into these energies. Stiff modes rule the phonons' mean energy, so the Huang–Rhys factor is a lower bound. The electron is taken from its band's edge, though by this method it first traps itself in this crystal, by 0.37 eV, which would lower the zero-phonon line by as much. In our tests in GaN, this method's emission peaks were 0.15 to 0.9 eV too low.", "With the Fermi level at the valence-band top, the formation energy is 24.01 eV at a charge of −4. By these runs that charge is never stable, and in a larger cell the defect may not keep it.", "N₂ is taken as no richer than at 1000 K and 1 bar, and all else is at 0 K. With the Fermi level less than 0.88 eV above the valence-band top its energy is below zero, so it would form until it had pushed the Fermi level back.", "The size correction reaches 4.0 eV, so the energy at a charge of +4, +3 and −3 is less sure. The charge −1 is stable by only 0.03 eV, which is within this method's error, so it may not be stable at all. Its structure at a charge of −1 and −2 isn't described here, and may differ by bonds that are broken or made. Each charge's spin was chosen at a k-point that splits degenerate levels, and in PBEsol unless another came close there, so a higher one may be the true one. Only the nearest neighbours are listed, so longer bonds may be left out. HSE06 often makes so wide a gap too narrow, by a few tenths of an eV or, in the widest, by over 2 eV, so levels may lie further from one edge or both than is given, and one just inside the true gap may be missed. The edges' error also passes into the formation energies of charged states, and of those with a shallow or localised carrier."]}, "run_times": {"this_property": ["Our DFT code, r²SCAN single point, 11 runs: from 9 s (16 atoms, 48 k-points) to 65 s (64 atoms, 1 k-point, spin-polarised, charged cell) on 4 vCPUs (Intel Xeon), summing to 6.9 min.", "Our DFT code, HSE06 single point with band energies (16 atoms, 36 k-points, bands at 8 k-points): 68 s on 16 vCPUs (AMD EPYC).", "Our DFT code, r²SCAN single point with band energies (16 atoms, 108 k-points, bands at 4 k-points): 16 s on 4 vCPUs (Intel Xeon 6975P-C).", "Our DFT code, r²SCAN DFPT Γ-point phonons, permittivity and Born charges with their ground state (16 atoms, 48 k-points, further k-points of its own for the field's response): 95 s on 4 vCPUs (Intel Xeon Platinum 8488C).", "pydefect, finite-size charge corrections, 48 runs: 2 to 4 s each on 4 vCPUs, summing to 2.2 min.", "Its runs, timed or not, include those on the perfect crystal, and any on an element, but not those behind its hull of competing phases."]}}